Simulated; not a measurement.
{"defect": "a dangling bond on Ge, backed by two Si and one Ge", "passivant": "SH", "place": "1.4 Å into the Si₀.₂₅Ge₀.₇₅ from interface 1, relaxed Si₀.₂₅Ge₀.₇₅(001) under SiO₂", "stack": "SiO₂ on relaxed Si₀.₂₅Ge₀.₇₅(001)", "series": ["one dangling bond's passivants (at H107, a dangling bond on Ge, backed by two Si and one Ge) in a stack of SiO₂ on relaxed Si₀.₂₅Ge₀.₇₅(001), by the passivant", "SH on the dangling bonds in a stack of SiO₂ on relaxed Si₀.₂₅Ge₀.₇₅(001)"], "model": "The clean cell has 212 atoms and is 11.2 × 11.2 Å in the plane. It repeats 18 Å of Si₀.₂₅Ge₀.₇₅ and 12 Å of amorphous SiO₂, with no vacuum. In the plane the Si₀.₂₅Ge₀.₇₅ has r²SCAN's lattice constant (a = 5.611 Å). The alloy is ordered, but its atoms that bond to the film's anions are all Si, and those that bear H are Ge. Its band edges are those of a 16-atom cell of another order, which in r²SCAN lay within 0.06 eV (about 10% of the gap) of the mean of six random 64-atom ones. The film is one small, fully bonded network of about 2.2 g/cm³, which stands in for the glass. The channel's atoms with one, two and three bonds to O number 5, 2 and 1 at interface 1, and 4, 3 and 2 at interface 2. The cell has the bonds of a model of SiO₂ on relaxed Si₀.₅Ge₀.₅(001). That is one of 48 networks that were annealed by switching bonds under a model of springs, with four H atoms on chosen sorts of site. The learned potential PET-MAD relaxed the lowest, and r²SCAN chose among eight for a low energy, a clean gap, a small field in the channel and a usual density. The cell was aged until 47 anneals and pushes with PET-MAD proposed nothing that r²SCAN put 0.01 eV lower. r²SCAN then relaxed its atoms and its period. A real interface has many local structures, and this is only one. The alloy's order has two planes of pure Ge and two of half Ge in turn, which a trend with depth will follow.", "method": "Plane-wave PAW DFT in our DFT code, with waves that fade out about a cutoff of 510 eV and end at 561, the one k-point (¼, ¼, ¼) and 0.01 eV of Gaussian smearing. The meta-GGA r²SCAN and the screened hybrid HSE06 each relaxed all the atoms, at a fixed lattice. The learned potential PET-MAD, which knows no charge, relaxed 12 starts of the bare defect and 50 with the passivant, and proposed their forms. Rough neutral single points, and then the relaxed states' orbitals, suggested which charges could be stable with the Fermi level between about -1.6 and 2.5 eV on HSE06's scale below. No charge past ±4 was tried, nor past ±2 in a cell that differs from the clean one only by an O atom or an added H. r²SCAN relaxed the likeliest forms, and any that were built by rule, with the charge +1, 0 or −1 when bare and 0 with the passivant. In each charge that the passivated one held, it also relaxed any new form among the lowest two that another learned potential found from those forms and 32 or more distortions. For the passivated defect that search had two rounds, whose starts and forms are counted together, repeats included. The second had more and other distortions, and handed up to twice as many forms to r²SCAN. HSE06 relaxed the lowest of them, and further starts. Each charge's lowest state was then solved again with a free spin and a search for lower electronic states. A charge counts only if it stays at the defect, and its periodic images are removed by this study's own solution of Komsa and Pasquarello's model for layered dielectrics. The single points are only of the charges that HSE06 holds. So small a cell can't show a shallow level. A layer's band edges are calculated apart, in the same functional on a k-mesh, and lined up by the potential at its inner atoms. They are the bulk material's, and lack a thin layer's confinement, though a monolayer's are those of the lone sheet. A crystal's have r²SCAN's shift from spin–orbit coupling, which nothing else has, and a glass's lie in the tails of its bands. No energy has vibrations or temperature.", "known_errors": "Against 10 measured activation energies of H₂'s reaction with dangling bonds and of the H's loss, with zero-point terms, HSE06 was 0.35 eV off on average (16% of their size). That missed our marks, but beat predicting no change between like cases. The others' mean misses were: HISS 0.36 eV (17%), r²SCAN 0.39 eV (18%). At the Si and Ge of a channel, its barriers counted from H₂ in the gas were on average 0.33 eV too low (21%), and its energies to free an H atom 0.48 eV too high (18%). Some of the measured barriers count from H₂ dissolved in the oxide, which could move that first error by 0.1 eV (6%) either way. Those are all in Si, SiGe, SiC or SiO₂, and no other material's, passivant's or step's energy was checked. r²SCAN's anharmonic X–H stretches were on average 2.6% from 12 measured ones, some of them on free surfaces. That failed our check, as it did no better between like cases than predicting no change. Against 10 measured levels of dangling bonds at Si and SiC under SiO₂, HSE06 was 0.58 eV off on average (28% of the gap). That failed our check, as it did no better between like cases than predicting no change. On Si its +1/0 levels were on average 0.31 eV too low (28%), and its 0/−1 levels 0.13 eV too high (12%). On SiC those of a C adatom over a second-layer C, which may not be the measured centre, were 2.01 eV too high (62%). Against 46 measured levels of main-group defects in bulk crystals, placed in the middle of such stacks' channels, HSE06 gave a value for 43, and was 0.13 eV off on average (7% of the gap). That missed our marks, but beat predicting no change between like cases. Against 24 measured levels of transition metals placed likewise, HSE06 was 0.18 eV off on average (13% of the gap). That passed our check. Against 9 measured levels in insulators, which are less surely assigned, HSE06 gave a value for 7, and was 0.54 eV off on average (8% of the insulator's calculated gap), mostly too low. That missed our marks, but beat predicting no change between like cases. Against 36 measured valence offsets at insulators, HSE06 was 0.73 eV off on average (36% of their size), mostly too low. That missed our marks, but beat predicting no change between like cases. HSE06's isotropic hyperfine couplings were a median of 22% from 9 measured ones. That missed our marks, but beat predicting no change between like cases. This stack's HSE06 barrier for electrons from Si₀.₂₅Ge₀.₇₅ into amorphous SiO₂, as a mean over its interfaces, is 0.81 eV (26%) under one laboratory's measurement. A 4×4 k-mesh moved r²SCAN's formation energies of seven defects by up to 0.03 eV (about 1%) in a stack on Si that is 12 Å wide, and a Si vacancy's by 0.18 eV (about 5%) in one of 11 Å. The search for forms had one round unless the method says two, and it can miss a lower one, above all in a glass. After one round, a harder search put some charge over 0.1 eV lower in r²SCAN in 18 of 70 random defects, by 0.55 eV on average (19% of those formation energies) and up to 1.3. After two, a third round did so in 8 of 50 others, by 0.47 eV on average (23% of those formation energies) and up to 1.0. A state with fewer than two unpaired electrons had our DFT code's light search for lower electronic states, and its standard one lowered none of 180 such states. In 139 defects, VASP's r²SCAN levels on the same structures differed by 0.02 eV on average (0.8% of the first layer's HSE06 gap). In 73 cases drawn at random, a wider search from another seed found a passivated form over 0.1 eV lower in r²SCAN for 21, by up to 3.44 eV (74% of its binding energy). In 69 cases, VASP's r²SCAN binding energy on the same structures differed by 0.03 eV on average (0.5%).", "notes": ["The stack was built round an H atom at this site, so a larger passivant may have less room than one that was there as the insulator grew.", "In each charge the search preferred forms in which the passivant stays as a cap on that atom. One with other bonds can be lower.", "Bare: At a level outside the gap of Si₀.₂₅Ge₀.₇₅, one of the two charges would in time give its carrier to those bands. It stays at the defect here, since this thin cell's gap is wider or its own atoms hold it.", "With the passivant: No other charge was run, as no form had an orbital at the defect that could take one in that range. This cell can't show a shallow level.", "With the passivant: In charge 0 it lies 0.1 Å into the Si₀.₂₅Ge₀.₇₅ from interface 1, relaxed Si₀.₂₅Ge₀.₇₅(001) under SiO₂."], "conventions": "Edges, levels and orbitals count from each functional's own valence edge of Si₀.₂₅Ge₀.₇₅, where that layer comes nearest to the bare defect. A built-in field makes that edge vary with depth, which moves any energy that changes the charge. A binding energy is what it takes to remove the passivant, and a reaction energy is negative where passivation gives energy off. A solid element has its r²SCAN structure, a dense k-mesh, and no spin unless it's Cr, Mn, Fe, Co or Ni. An energy at an edge or at mid-gap has the Fermi level there in Si₀.₂₅Ge₀.₇₅, and each defect in its lowest held charge. Atoms keep their numbers in the clean stack, added ones follow those, and z runs across the layers. Each near atom is at its periodic image nearest the defect, so a bond may cross the cell's edge. An IAO charge is an atom's charge in our DFT code's intrinsic atomic orbitals.", "band_edges_eV": {"HSE06": {"Si₀.₂₅Ge₀.₇₅": {"valence": 0.0, "conduction": 0.83}, "amorphous SiO₂": {"valence": -4.36, "conduction": 3.12}}, "HISS": {"Si₀.₂₅Ge₀.₇₅": {"valence": 0.0, "conduction": 1.11}, "amorphous SiO₂": {"valence": -4.92, "conduction": 3.62}}, "TASK": {"Si₀.₂₅Ge₀.₇₅": {"valence": 0.0, "conduction": 0.82}, "amorphous SiO₂": {"valence": -4.1, "conduction": 4.4}}, "r²SCAN": {"Si₀.₂₅Ge₀.₇₅": {"valence": 0.0, "conduction": 0.48}, "amorphous SiO₂": {"valence": -3.72, "conduction": 2.64}}, "G₀W₀ from HSE06, in the bulk crystal, on HSE06's scale, with no like correction to the defect's levels": {"known_error": "G₀W₀'s edges aren't shown to be better than the hybrids'. It has no vertex terms or vibrations, its gap of Si is 1.41 eV, or 26% over the 1.12 measured at room temperature, and a start from r²SCAN made seven crystals' gaps 6 to 15% narrower.", "Si₀.₂₅Ge₀.₇₅": {"valence": -0.53, "conduction": 0.48}}}, "binding_energy_eV": {"against a free SH radical": {"with both in charge 0": {"HSE06": 1.97, "HISS": 2.05, "r²SCAN": 2.12}, "at the valence edge": {"HSE06": 1.97, "HISS": 2.0, "r²SCAN": 2.12}, "at mid-gap": {"HSE06": 1.97, "HISS": 2.05, "r²SCAN": 2.12}, "at the conduction edge": {"HSE06": 1.65, "HISS": 1.72, "r²SCAN": 1.93}}}, "reaction_energy_at_mid-gap_eV": {"exchanging atoms with orthorhombic S₈ and H₂ molecules": {"HSE06": -0.62, "HISS": -0.82, "r²SCAN": -0.68}, "from H₂S, giving off 1/2 H₂": {"HSE06": -0.19, "HISS": -0.32, "r²SCAN": -0.4}}, "effect on the gap of Si₀.₂₅Ge₀.₇₅": {"bare, it has a deep level in the gap; with the passivant, it is neutral across the gap": ["HSE06", "HISS", "r²SCAN"]}, "lowest_held_charges_as_the_Fermi_level_rises_through_that_gap": {"bare": {"HSE06": ["0", "−1"], "HISS": ["+1", "0", "−1"], "TASK": ["0", "−1"], "r²SCAN": ["0", "−1"]}, "passivated": {"HSE06": ["0"], "HISS": ["0"], "r²SCAN": ["0"]}}, "charge_transition_levels_eV": {"bare": {"+1/0": {"HSE06": -0.04, "HISS": 0.05, "TASK": -0.32, "r²SCAN": -0.28}, "0/−1": {"HSE06": 0.51, "HISS": 0.78, "TASK": 0.41, "r²SCAN": 0.29}}, "passivated": "No deep level was found."}, "agreement_of_the_functionals": {"spread_of_the_binding_energy_at_mid-gap": "0.15 eV, or 8% of HSE06's binding energy", "all_give_the_reaction_with_the_elements_one_sign": true, "all_give_one_effect_on_the_gap": true}, "bare_at_mid-gap_in_HSE06": [{"charge": "0", "net_spin_moment_mu_B": 1, "atoms": [{"atom": "Ge100", "bonds_angstrom": {"Si92": 2.375, "Si97": 2.433, "Ge93": 2.45}, "bond_angles_degrees": [102.0, 108.6, 120.0], "iao_charge": -0.05, "iao_charge_in_the_clean_stack": 0.01}], "largest_move_of_a_host_atom_angstrom": {"within 5 Å": 0.08, "beyond": 0.05}, "hirshfeld_spins": {"Ge100": 0.53}, "hyperfine_couplings_MHz": [{"atom": "Ge100", "isotope": "Ge-73", "isotropic": -133.5, "principal_values": [-187.8, -106.5, -106.4]}, {"atom": "Si97", "isotope": "Si-29", "isotropic": -15.4, "principal_values": [-23.1, -11.9, -11.0]}, {"atom": "Ge83", "isotope": "Ge-73", "isotropic": -17.0, "principal_values": [-19.3, -16.0, -15.5]}, {"atom": "Ge82", "isotope": "Ge-73", "isotropic": -14.9, "principal_values": [-16.7, -14.4, -13.7]}], "localised_orbitals": [{"eV": -0.35, "spin": "up", "filling": 1.0, "share_on_the_near_atoms": 0.7, "largest_shares": {"Ge100": 0.37, "Si92": 0.06, "Ge93": 0.06}}, {"eV": 0.93, "spin": "down", "filling": 0.0, "share_on_the_near_atoms": 0.67, "largest_shares": {"Ge100": 0.34, "Si92": 0.06}}], "included_correction_for_periodic_images_eV": 0.0}], "passivated_in_HSE06": [{"charge": "0", "net_spin_moment_mu_B": 0, "atoms": [{"atom": "S213", "bonds_angstrom": {"H214": 1.341, "Ge100": 2.245}, "bond_angles_degrees": [95.6], "iao_charge": -0.23}, {"atom": "H214", "bonds_angstrom": {"S213": 1.341}, "iao_charge": 0.11}, {"atom": "Ge100", "bonds_angstrom": {"S213": 2.245, "Si92": 2.371, "Si97": 2.438, "Ge93": 2.486}, "bond_angles_degrees": [91.2, 92.6, 107.6, 108.3, 120.6, 131.6], "iao_charge": 0.11, "iao_charge_in_the_clean_stack": 0.01}], "new_bonds_angstrom": {"Ge100–S213": 2.25, "S213–H214": 1.34}, "largest_move_of_a_host_atom_angstrom": {"within 5 Å": 0.28, "beyond": 0.18}, "included_correction_for_periodic_images_eV": 0.0, "near_atoms_angstrom": {"S213": [-0.41, 0.13, 0.71], "H214": [0.24, -1.03, 0.6], "Ge100": [0.17, 0.9, -1.32], "Si92": [-0.85, -0.93, -2.42], "O156": [1.97, 0.28, 2.42], "O195": [-1.65, 2.71, 0.48], "O201": [3.08, -0.97, 0.31], "O182": [-2.53, -1.95, 0.61], "Si97": [-1.47, 2.69, -1.17], "Si99": [-2.64, -1.69, -1.02], "O183": [0.9, 3.25, 0.62], "Si117": [-0.49, 3.3, 1.45], "Ge93": [2.3, 1.86, -2.17], "O185": [0.69, -1.92, 3.08], "Si124": [1.12, -0.45, 3.59], "Si123": [3.33, -0.34, 1.79], "O165": [-0.24, 2.65, 2.89], "O203": [-0.18, 0.35, 4.08], "O189": [-0.17, -4.4, 0.24], "Ge83": [-2.11, 0.46, -3.89], "Ge82": [0.88, 3.31, -3.64]}}], "hydrogen's_vibrations_in_r²SCAN": {"charge": "0", "stretches_with_only_that_bond's_atoms_moving_per_cm": [{"bond": "S213–H214", "length_angstrom": 1.343, "with_H": {"harmonic": 2675, "anharmonic_fundamental": 2581}, "with_D": {"harmonic": 1921, "anharmonic_fundamental": 1872}}]}, "higher_forms_with_the_passivant": {"charge 0": {"r²SCAN": [{"eV_higher": 0.06, "net_spin_moment_mu_B": 0, "new_bonds_angstrom": {"Ge100–S213": 2.26, "S213–H214": 1.34}}, {"eV_higher": 0.1, "net_spin_moment_mu_B": 0, "new_bonds_angstrom": {"Ge100–S213": 2.22, "S213–H214": 1.34}}]}}, "run_times": ["r²SCAN relaxation in our DFT code, 10 runs (211 to 212 atoms): 55 to 170 s each on 16 vCPUs (AMD EPYC).", "search of the defect's forms with the learned potential PET-MAD, 3 runs (211 to 213 atoms): 108 to 305 s each on 16 vCPUs (Intel Xeon).", "r²SCAN single point with a search for lower states in our DFT code, 4 runs (211 to 212 atoms): 116 to 162 s each on 16 vCPUs (AMD EPYC).", "r²SCAN rough single points on the proposed forms in our DFT code, 4 runs (211 to 213 atoms): 26 to 93 s each on 16 vCPUs (AMD EPYC, Intel Xeon).", "HSE06 relaxation in our DFT code (212 atoms): 328 s on 16 vCPUs (AMD EPYC).", "HSE06 single point with a search for lower states in our DFT code, 4 runs (211 to 212 atoms): 37 to 40 s each on one H200.", "HSE06 relaxation in our DFT code, 3 runs (211 atoms): 20 s each on one H200.", "HISS single point with a search for lower states in our DFT code, 3 runs (211 atoms): 56 to 77 s each on one H200.", "HISS single point with a search for lower states in our DFT code, 2 runs (212 to 213 atoms): 57 to 64 s each on one H100.", "TASK single point with a search for lower states in our DFT code, 4 runs (211 to 212 atoms): 139 to 318 s each on 16 vCPUs (AMD EPYC).", "r²SCAN relaxation in our DFT code, 6 runs (213 atoms): 12 to 17 s each on one H100.", "relaxations with a learned potential, and not DFT, 2 runs (213 atoms): 7 to 11 s each on one shared H100.", "r²SCAN single point with a search for lower states in our DFT code (213 atoms): 16 s on one H100.", "HSE06 relaxation in our DFT code (213 atoms): 31 s on one H100.", "HSE06 single point with a search for lower states in our DFT code (213 atoms): 42 s on one H100.", "r²SCAN displacements of hydrogen in our DFT code (213 atoms): 421 s on 16 vCPUs (Intel Xeon 6975P-C)."]}